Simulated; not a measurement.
{"material": "amorphous Al₀.₈Sc₀.₂O₁.₅ on monolayer WSe₂", "family": "amorphous insulators on monolayer channels", "design": {"channel": "WSe2", "host": "Al", "guest": "Sc", "share": 0.2, "nitrogen": 0}, "what": "one cell of amorphous Al₀.₈Sc₀.₂O₁.₅", "formula": "Al40Sc10O75", "method": "Quenched from the melt with the learned potential PET-MAD, which also gave the vibrations, and relaxed with its cell in r²SCAN (our DFT code). The gap with vibrations is from one snapshot, so its difference from the gap at rest is noisy. A gap is at Γ. It passes over one filled level for every 20 anions, and up to as many empty ones that are spread over fewer than ten atoms. The number of empty levels that are passed over is 1 in r²SCAN, 0 in HSE06, and in dielectric-dependent PBE0 0 at rest and 0 in the snapshot. So those four gaps may not all end on the same level. With no empty level passed over in each, and the same filled ones, the gaps would be 4.29, 5.57, 7.07 and 6.66 eV. Our DFT code is version 0.2.0, and VASP is version 6.6.1, in our patched build r10. PET-MAD gives forces in two ways, as the gradient of its energy and by a quicker direct prediction, which needn't agree with it. This cell was quenched with the gradient, and the glasses in the method's own check against measurements with the direct forces. The optical permittivity is from r²SCAN in VASP.", "check_against_measurements": {"summary": "This method failed its check, against 20 barriers for holes by photoemission on MoS₂ and WS₂ of one or more layers. A change of insulator was 1.31 eV off (root mean square), where 0.5 was allowed and predicting no change gives 1.28. The values were 1.0 eV off, and the worst, one each of TiO₂ and ZnO, 2.5 eV. Three changes of channel on silica were 0.95 eV off, against 0.57. Six conduction edges by internal photoemission were from 0.4 eV too low to 1.4 eV too high. These figures are from before hydrogen was tethered to the anions in the melt. The channel's gap, which the barrier for electrons subtracts, is unchecked, as are the density, the permittivity and the bonds.", "properties": {}}, "caveats": ["By our own rule, a cell is partly crystallised if its cations' strongest Bragg peak is over half a perfect crystal's. Glassy ones have 0.15 to 0.4 of it, and some lie between.", "The hybrid's gaps of these glasses can miss those of real films by about 2 eV either way. Silica's is 9.9 eV against a measured 8.9 (Afanas'ev and Stesmans, 2000)."], "quench_ps": 13.8, "partly_crystallised": false, "density_g_cm3": 3.215, "optical_permittivity_zz": 3.079, "gap_ev": {"r2scan": 4.65, "hse06": 5.565, "dielectric_dependent_pbe0": 7.073, "dielectric_dependent_pbe0_with_vibrations": 6.665}, "cations": {"Al": {"anions_around": 4.575, "median_bond_angstrom": 1.809}, "Sc": {"anions_around": 6.0, "median_bond_angstrom": 2.133}}, "largest_force_left_ev_angstrom": 0.06, "structure_from_learned_potential": {"lattice_angstrom": [[11.232, 0.0, 0.0], [0.0, 11.232, 0.0], [0.0, 0.0, 11.232]], "sites_fractional": [["O", 0.4565, 0.4784, 0.3206], ["O", 0.8482, 0.6055, 0.3999], ["O", 0.2701, 0.4008, 0.4119], ["O", 0.5609, 0.3944, 0.8495], ["Al", 0.5649, 0.6262, 0.6039], ["O", 0.3118, 0.3462, 0.1821], ["Al", 0.0862, 0.4179, 0.6223], ["O", 0.0727, 0.5098, 0.4849], ["Al", 0.0628, 0.7488, 0.8815], ["O", 0.0972, 0.3256, 0.77], ["O", 0.961, 0.4058, 0.2945], ["O", 0.574, 0.7713, 0.6726], ["Al", 0.3286, 0.7882, 0.3008], ["O", 0.905, 0.8132, 0.2109], ["Al", 0.9768, 0.8701, 0.0803], ["O", 0.9021, 0.1905, 0.1888], ["Al", 0.6958, 0.3188, 0.4907], ["Al", 0.2171, 0.395, 0.0685], ["Al", 0.2606, 0.3478, 0.7855], ["Al", 0.2336, 0.8676, 0.5546], ["Sc", 0.4815, 0.8578, 0.0902], ["Sc", 0.3574, 0.1713, 0.193], ["Al", 0.9127, 0.7399, 0.3478], ["Al", 0.9289, 0.4702, 0.4258], ["O", 0.5274, 0.3248, 0.5124], ["Al", 0.2017, 0.09, 0.9], ["Sc", 0.026, 0.1306, 0.6352], ["O", 0.0634, 0.6784, 0.3051], ["Al", 0.2057, 0.2517, 0.4102], ["O", 0.898, 0.4206, 0.032], ["O", 0.1125, 0.2675, 0.5422], ["Al", 0.8154, 0.1266, 0.3351], ["O", 0.6035, 0.6656, 0.4555], ["O", 0.9841, 0.8888, 0.9188], ["Sc", 0.3004, 0.6254, 0.691], ["O", 0.9761, 0.8328, 0.4549], ["Al", 0.5474, 0.7351, 0.8565], ["Al", 0.5562, 0.3828, 0.6911], ["O", 0.896, 0.1898, 0.75], ["O", 0.46, 0.6181, 0.7912], ["O", 0.8956, 0.9753, 0.6909], ["O", 0.6905, 0.2937, 0.6575], ["Al", 0.3112, 0.8474, 0.8344], ["Al", 0.6511, 0.6492, 0.0816], ["O", 0.7163, 0.0429, 0.2412], ["O", 0.1105, 0.9693, 0.5667], ["O", 0.8278, 0.4083, 0.8243], ["O", 0.0629, 0.7351, 0.0472], ["O", 0.2885, 0.417, 0.9293], ["O", 0.6518, 0.9773, 0.6716], ["O", 0.0414, 0.7662, 0.7122], ["Al", 0.0741, 0.1498, 0.1413], ["Sc", 0.5047, 0.1341, 0.4466], ["O", 0.7344, 0.8194, 0.3475], ["O", 0.4522, 0.0859, 0.6249], ["O", 0.7141, 0.5958, 0.9547], ["O", 0.6636, 0.5728, 0.2119], ["O", 0.3434, 0.8743, 0.6742], ["O", 0.086, 0.3102, 0.0874], ["Sc", 0.718, 0.1276, 0.7401], ["O", 0.22, 0.4758, 0.6862], ["Al", 0.9694, 0.8637, 0.6093], ["Al", 0.8288, 0.1214, 0.0513], ["Sc", 0.5764, 0.3911, 0.2307], ["O", 0.6794, 0.8039, 0.1023], ["Al", 0.9484, 0.3512, 0.1585], ["O", 0.0782, 0.973, 0.1604], ["O", 0.969, 0.14, 0.9796], ["Al", 0.7219, 0.843, 0.707], ["O", 0.6605, 0.5095, 0.6495], ["O", 0.3707, 0.9869, 0.1641], ["O", 0.2395, 0.9409, 0.9369], ["O", 0.4706, 0.1887, 0.0544], ["O", 0.2834, 0.6356, 0.3365], ["O", 0.5084, 0.6748, 0.0146], ["O", 0.2082, 0.5347, 0.1449], ["Sc", 0.4592, 0.5059, 0.9405], ["O", 0.1401, 0.1615, 0.2917], ["Al", 0.3049, 0.4824, 0.2722], ["Al", 0.5023, 0.932, 0.6271], ["Al", 0.5851, 0.8105, 0.389], ["Al", 0.153, 0.6328, 0.4299], ["O", 0.2967, 0.1853, 0.8255], ["O", 0.2511, 0.8852, 0.398], ["O", 0.8371, 0.9618, 0.0788], ["Al", 0.803, 0.4213, 0.6709], ["Al", 0.7637, 0.8894, 0.2105], ["O", 0.5659, 0.1711, 0.8312], ["Al", 0.4185, 0.4316, 0.4683], ["O", 0.4299, 0.5489, 0.5728], ["O", 0.6905, 0.8161, 0.8603], ["Al", 0.4326, 0.177, 0.7481], ["O", 0.9459, 0.5075, 0.6614], ["O", 0.7817, 0.0436, 0.8924], ["O", 0.4028, 0.3277, 0.7027], ["Al", 0.2314, 0.9514, 0.0999], ["Al", 0.57, 0.2754, 0.9627], ["O", 0.7059, 0.1748, 0.4361], ["Al", 0.8437, 0.5244, 0.9299], ["O", 0.9474, 0.6304, 0.868], ["O", 0.6888, 0.4218, 0.3719], ["Sc", 0.9615, 0.3006, 0.8792], ["O", 0.342, 0.1707, 0.3971], ["O", 0.5205, 0.9277, 0.4702], ["Sc", 0.0741, 0.9804, 0.3741], ["O", 0.6992, 0.213, 0.0529], ["Al", 0.6976, 0.5781, 0.3617], ["O", 0.4818, 0.7944, 0.27], ["O", 0.2087, 0.1207, 0.057], ["O", 0.4527, 0.8553, 0.8935], ["Al", 0.5954, 0.1198, 0.1391], ["O", 0.9379, 0.0771, 0.4161], ["O", 0.0902, 0.0702, 0.7934], ["Al", 0.9415, 0.026, 0.8433], ["Al", 0.1452, 0.6774, 0.166], ["O", 0.5339, 0.1988, 0.2666], ["O", 0.2116, 0.7105, 0.5543], ["O", 0.2563, 0.7954, 0.1585], ["Al", 0.7135, 0.9201, 0.9757], ["O", 0.8294, 0.7501, 0.6448], ["O", 0.2221, 0.7194, 0.8399], ["O", 0.544, 0.4103, 0.0624], ["O", 0.592, 0.9906, 0.0477], ["O", 0.8477, 0.3728, 0.5233], ["Al", 0.9333, 0.6524, 0.7125]]}, "structure_after_r2scan": {"lattice_angstrom": [[11.326, -0.006, 0.125], [-0.006, 11.216, 0.095], [0.125, 0.095, 11.098]], "sites_fractional": [["O", 0.4585, 0.4725, 0.3175], ["O", 0.8494, 0.6073, 0.3992], ["O", 0.2707, 0.403, 0.4147], ["O", 0.557, 0.3996, 0.8488], ["Al", 0.5665, 0.6302, 0.6067], ["O", 0.3068, 0.3412, 0.1852], ["Al", 0.0842, 0.4174, 0.6281], ["O", 0.0718, 0.5108, 0.4885], ["Al", 0.0628, 0.7433, 0.8797], ["O", 0.095, 0.3326, 0.7794], ["O", 0.9713, 0.4162, 0.2944], ["O", 0.5764, 0.7771, 0.672], ["Al", 0.3275, 0.7887, 0.2969], ["O", 0.8995, 0.8022, 0.2093], ["Al", 0.9772, 0.8642, 0.0798], ["O", 0.9119, 0.1951, 0.2028], ["Al", 0.6955, 0.3172, 0.4909], ["Al", 0.2196, 0.3935, 0.0674], ["Al", 0.2587, 0.3485, 0.7856], ["Al", 0.2352, 0.8654, 0.5534], ["Sc", 0.4812, 0.8607, 0.0863], ["Sc", 0.3582, 0.1684, 0.1977], ["Al", 0.9291, 0.7328, 0.3451], ["Al", 0.9304, 0.4715, 0.4293], ["O", 0.5272, 0.3216, 0.508], ["Al", 0.191, 0.089, 0.8938], ["Sc", 0.0117, 0.1272, 0.6207], ["O", 0.0736, 0.6759, 0.3041], ["Al", 0.205, 0.2541, 0.4121], ["O", 0.8962, 0.4149, 0.0347], ["O", 0.1086, 0.2687, 0.5444], ["Al", 0.8229, 0.1266, 0.3456], ["O", 0.6021, 0.6684, 0.4534], ["O", 0.9859, 0.8839, 0.9165], ["Sc", 0.3017, 0.6242, 0.6912], ["O", 0.9781, 0.8336, 0.4497], ["Al", 0.5487, 0.7431, 0.8474], ["Al", 0.5523, 0.3887, 0.6895], ["O", 0.8897, 0.1911, 0.738], ["O", 0.462, 0.623, 0.788], ["O", 0.8892, 0.9615, 0.6924], ["O", 0.6839, 0.297, 0.6576], ["Al", 0.3103, 0.846, 0.8336], ["Al", 0.6506, 0.6518, 0.0789], ["O", 0.738, 0.0562, 0.2291], ["O", 0.1099, 0.9635, 0.5679], ["O", 0.8202, 0.4024, 0.8278], ["O", 0.0645, 0.7304, 0.047], ["O", 0.292, 0.4184, 0.9272], ["O", 0.6532, 0.9828, 0.6651], ["O", 0.0422, 0.7577, 0.7097], ["Al", 0.0743, 0.1509, 0.1427], ["Sc", 0.5009, 0.1348, 0.4514], ["O", 0.723, 0.8408, 0.351], ["O", 0.4515, 0.0845, 0.6326], ["O", 0.7153, 0.5939, 0.9542], ["O", 0.6648, 0.575, 0.2118], ["O", 0.3425, 0.8704, 0.672], ["O", 0.0888, 0.3102, 0.0883], ["Sc", 0.7113, 0.1306, 0.7417], ["O", 0.2207, 0.475, 0.6819], ["Al", 0.9721, 0.8572, 0.6071], ["Al", 0.8268, 0.1199, 0.0803], ["Sc", 0.5851, 0.3921, 0.2307], ["O", 0.6789, 0.8048, 0.1014], ["Al", 0.9546, 0.3544, 0.1619], ["O", 0.0757, 0.9679, 0.1646], ["O", 0.9595, 0.1382, 0.9878], ["Al", 0.7374, 0.8569, 0.7046], ["O", 0.6619, 0.5123, 0.648], ["O", 0.3665, 0.9874, 0.1589], ["O", 0.2334, 0.9404, 0.9313], ["O", 0.4717, 0.1934, 0.057], ["O", 0.2897, 0.6337, 0.333], ["O", 0.51, 0.6797, 0.0122], ["O", 0.218, 0.5347, 0.1401], ["Sc", 0.4583, 0.5119, 0.942], ["O", 0.1417, 0.1575, 0.2947], ["Al", 0.3099, 0.4798, 0.2695], ["Al", 0.5045, 0.9314, 0.63], ["Al", 0.5781, 0.8151, 0.3887], ["Al", 0.1612, 0.6256, 0.4297], ["O", 0.2898, 0.186, 0.8237], ["O", 0.2486, 0.8858, 0.3939], ["O", 0.8401, 0.9556, 0.0741], ["Al", 0.7992, 0.4189, 0.6722], ["Al", 0.7645, 0.8883, 0.2091], ["O", 0.5614, 0.1747, 0.8354], ["Al", 0.4191, 0.4293, 0.4691], ["O", 0.4363, 0.5441, 0.5755], ["O", 0.6909, 0.8198, 0.8573], ["Al", 0.4299, 0.1785, 0.7529], ["O", 0.9417, 0.5033, 0.6631], ["O", 0.779, 0.0395, 0.8848], ["O", 0.4027, 0.3287, 0.7021], ["Al", 0.229, 0.9523, 0.096], ["Al", 0.5698, 0.2822, 0.9629], ["O", 0.7068, 0.1727, 0.4386], ["Al", 0.8416, 0.5182, 0.9321], ["O", 0.9476, 0.6243, 0.8706], ["O", 0.6921, 0.424, 0.3727], ["Sc", 0.9533, 0.2924, 0.8778], ["O", 0.3389, 0.1719, 0.4015], ["O", 0.5098, 0.9299, 0.4705], ["Sc", 0.0805, 0.9823, 0.3745], ["O", 0.7013, 0.2179, 0.0542], ["Al", 0.6995, 0.5811, 0.3625], ["O", 0.4792, 0.7973, 0.2679], ["O", 0.203, 0.1172, 0.0533], ["O", 0.4512, 0.8602, 0.889], ["Al", 0.5947, 0.124, 0.1368], ["O", 0.9422, 0.0805, 0.4341], ["O", 0.078, 0.0755, 0.7908], ["Al", 0.9358, 0.0207, 0.8448], ["Al", 0.1524, 0.675, 0.161], ["O", 0.5335, 0.1901, 0.2697], ["O", 0.2172, 0.7076, 0.551], ["O", 0.2585, 0.7952, 0.1529], ["Al", 0.7153, 0.9203, 0.9747], ["O", 0.8308, 0.7466, 0.6434], ["O", 0.2223, 0.7169, 0.8403], ["O", 0.5416, 0.4154, 0.0646], ["O", 0.5951, 0.9932, 0.0516], ["O", 0.8466, 0.37, 0.5228], ["Al", 0.9299, 0.6481, 0.714]]}, "run_times": ["r²SCAN and HSE06 on the channel in our DFT code, 2 runs (3 to 12 atoms): 24 to 45 s each on 16 vCPUs (AMD EPYC, Intel Xeon).", "melt and quench of the film with PET-MAD, 16 runs (152 atoms): 2,308 to 3,425 s each on 4 vCPUs (AMD EPYC).", "relaxation of the sheet on the film with PET-MAD and D3, 16 runs (188 atoms): 581 to 938 s each on 4 vCPUs (AMD EPYC).", "r²SCAN+rVV10 relaxation of the stack in our DFT code, 16 runs (188 atoms): 78 to 265 s each on 16 vCPUs (AMD EPYC, Intel Xeon).", "melt, quench and vibrations of the glass with PET-MAD, on its energy's gradient, 6 runs (125 atoms): 2,497 to 2,616 s each on 4 vCPUs (Intel Xeon).", "r²SCAN relaxation of the glass in our DFT code, 6 runs (125 atoms): 159 to 371 s each on 16 vCPUs (Intel Xeon).", "levels of the glass in our DFT code, once with HSE06 and twice with dielectric-dependent PBE0, 6 runs (125 atoms): 276 to 1,041 s each on 16 vCPUs (Intel Xeon)."]}